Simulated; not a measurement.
{"material": "amorphous Si₇₈Zr₂₂ oxynitride with 35% N", "nominal_atomic_percent": {"N": 22.05, "O": 40.94, "Si": 28.87, "Zr": 8.14}, "how_its_cells_were_made": "The learned potential PET-MAD-S 1.6 cooled 6 melts of about 100 atoms (starting temperature 3900 to 4400 K) at 85 to 97 K/ps, with its pressure corrected to DFT's, to 45% of their starting temperature, and then to 300 K in a few ps. VASP, in r²SCAN+rVV10 without spin, then relaxed each glass's atoms and volume at 0 K. Springs kept the hot anions from pairing. So fast a quench leaves more disorder than a real glass has, and the composition may really crystallise or unmix.", "cell": "Number 2 of 6. One cell's values scatter about the glass's.", "atoms_in_the_cell": {"N": 22, "O": 41, "Si": 29, "Zr": 8}, "structure": {"method": "A learned potential's quench, last relaxed in r²SCAN+rVV10 by our DFT code.", "cubic_cell_side_angstrom": 10.805, "positions_angstrom": {"N": [[10.68, 4.57, 9.52], [6.58, 4.83, 5.15], [0.1, 9.31, 3.19], [0.93, 2.33, 8.01], [10.44, 0.09, 0.57], [6.46, 0.82, 8.4], [6.81, 3.27, 1.2], [7.41, 3.34, 7.27], [7.2, 7.67, 4.62], [7.58, 0.56, 0.31], [8.79, 5.24, 0.47], [9.64, 2.7, 0.84], [10.47, 4.55, 6.98], [3.69, 3.09, 1.08], [0.23, 7.57, 10.31], [1.06, 4.66, 0.98], [6.53, 10.44, 5.37], [7.15, 5.89, 7.62], [4.54, 6.67, 9.08], [1.1, 2.22, 2.33], [2.32, 4.85, 8.56], [9.23, 6.93, 8.52]], "O": [[5.18, 1.27, 2.48], [2.22, 8.5, 5.92], [0.93, 10.69, 5.99], [5.27, 1.51, 10.62], [4.41, 8.97, 7.59], [9.17, 5.79, 4.93], [9.0, 1.17, 7.64], [1.38, 2.02, 10.7], [0.02, 3.75, 4.39], [10.3, 1.14, 4.21], [1.01, 7.16, 7.71], [3.25, 6.37, 6.59], [1.96, 1.92, 4.84], [0.95, 6.14, 5.23], [10.51, 9.39, 8.5], [3.43, 2.18, 9.08], [4.96, 4.18, 9.88], [2.3, 7.69, 3.04], [7.27, 2.28, 3.94], [7.63, 8.68, 7.12], [2.56, 10.29, 3.82], [6.22, 5.9, 0.61], [8.66, 10.75, 2.69], [2.14, 9.62, 1.36], [9.06, 9.78, 5.15], [8.09, 2.78, 9.58], [4.83, 4.49, 7.27], [5.26, 2.41, 5.5], [7.17, 7.82, 9.59], [2.82, 8.48, 9.75], [7.61, 5.55, 2.83], [5.19, 3.8, 3.2], [8.62, 8.86, 0.95], [5.12, 6.77, 3.14], [2.57, 4.38, 3.15], [5.25, 9.65, 9.94], [3.54, 10.74, 6.06], [3.56, 5.98, 0.62], [5.96, 9.34, 2.84], [4.63, 8.45, 4.99], [1.68, 0.1, 9.01]], "Si": [[3.76, 5.53, 7.89], [7.64, 5.98, 4.42], [6.14, 0.26, 10.0], [7.64, 7.4, 8.09], [7.63, 9.1, 5.56], [8.88, 10.43, 1.05], [7.7, 1.97, 8.17], [0.19, 1.64, 0.98], [0.81, 4.03, 8.15], [10.53, 5.02, 5.36], [0.6, 2.3, 3.96], [1.79, 6.99, 6.3], [8.0, 2.31, 0.36], [3.72, 9.03, 6.13], [5.72, 8.1, 3.82], [5.21, 2.78, 1.94], [2.19, 0.35, 5.11], [4.92, 5.71, 10.47], [1.69, 9.23, 2.89], [1.89, 1.7, 9.21], [6.16, 3.33, 4.45], [7.35, 4.92, 1.37], [10.64, 7.79, 8.61], [4.32, 8.47, 9.17], [6.4, 4.63, 6.84], [10.25, 4.27, 0.36], [2.12, 3.53, 1.83], [4.28, 2.76, 10.32], [9.9, 10.37, 3.86]], "Zr": [[10.79, 0.42, 7.59], [6.68, 0.38, 3.35], [5.45, 0.8, 6.56], [1.17, 9.52, 10.53], [8.79, 7.27, 10.67], [3.35, 6.13, 2.69], [1.66, 5.96, 10.24], [8.84, 4.71, 8.28]]}}, "density": {"method": "The volume that VASP's r²SCAN+rVV10 gave after the learned potential's quench.", "known_error": "It was 4% from the measured density (root mean square) in 45 oxide glasses and dense films.", "g_per_cm3": 3.3}, "thermal_conductivity": {"method": "Calculated by the harmonic theory of Allen and Feldman, in r²SCAN+rVV10 without spin, by our plane-wave PAW DFT code. That relaxed the cell's atoms again at its volume, to 0.003 eV/Å, and found its force constants by perturbation theory, at 500 eV and Γ. They were interpolated to 4×4×4 wavevectors, with the long-ranged forces of the Born charges. A mode's diffusivity sums its couplings to the others by the heat flux, and we gave that sum's delta function a Gaussian's standard deviation of 1.5 meV, which is four spacings of the lower half of the modes. The modes have Bose–Einstein statistics, and the structure is frozen at every temperature. Anharmonicity, the long free paths of sound waves, any electrons' heat and a film's interfaces are left out.", "known_error": "It usually reads low, and it failed its check on films. For about 55 bulk oxide glasses at room temperature, it gave a median 0.8 of the measured value, and 0.65 to 1.1 for eight in ten. About a quarter of those were measured as diffusivities, which we multiplied by our own heat capacities. For 19 oxide and nitride films the median was 0.8 too, but that range was 0.5 to 1.6, and it predicted the changes between one laboratory's films no better than assuming none. In–Zn and In–Ga–Zn oxides read 0.45 to 0.75, and no oxide of Hf or Zr could be checked. Other temperatures are nearly unchecked, and the cold values can be much lower still, as Si₃N₄'s was at 100 K.", "at_300_k_w_per_m_k": 0.893, "along_x_y_and_z_at_300_k_w_per_m_k": [0.984, 0.874, 0.821], "by_temperature_w_per_m_k": {"100 K": 0.403, "150 K": 0.586, "200 K": 0.719, "250 K": 0.818, "300 K": 0.893, "400 K": 0.996, "500 K": 1.06, "600 K": 1.1}}, "dielectric_response": {"method": "Perturbation theory in r²SCAN+rVV10 by our DFT code, on a shifted 2×2×2 mesh, with the ions' part from the harmonic modes at Γ. One soft mode can dominate that part in a cell.", "known_error": "These weren't themselves checked against measurements. In 356 oxide cells both constants were a median 2% above those of a method in VASP, whose static constant erred by about 25% against measured oxides. That one was 1.6 to 1.8 times too high for five of nine films with much La or Zr, and only 0.4 to 0.6 of the four highest measured constants, those of Nb₂O₅, SrTa₂O₆, LaLuO₃ and a bismuth borate.", "electronic_dielectric_constant": 3.4, "static_dielectric_constant": 8.28, "mean_born_charges_e": {"N": -2.34, "O": -1.98, "Si": 3.39, "Zr": 4.3}}, "run_times": ["r²SCAN+rVV10 relaxation, perturbation theory with a field and Allen–Feldman sums in our DFT code (100 atoms): 423 s on 16 vCPUs (AMD EPYC)."]}